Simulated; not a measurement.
{"formula": "GdBe13", "space_group": "Fm-3c", "property": "plasma frequency and Fermi velocity", "method": {"name": "r²SCAN", "program": "The DFT code and BoltzTraP2 26.3.1", "known_error": "In our tests on 28 metals, its plasma frequencies missed the measured ones by 13% in the median and were mostly too high, most of all in the magnets Fe and FeSn, at 1.7 and 2.6 times the measured."}, "notes": ["BoltzTraP2 interpolated the bands from 1810 irreducible k-points. The sums over the Fermi surface are at 300 K, without spin–orbit coupling. The plasma frequency is Drude's, unscreened. All electrons are taken to have one mean free path λ, which isn't calculated. Correlations that make electrons heavier are left out.", "These are the figures of the magnetic order that is given, and can change much with that order.", "The remaining notes are on the crystal's structure and ground state.", "r²SCAN can choose the wrong magnetic order in a metal."], "values": {"plasma_frequency_eV": 3.5, "rms_fermi_velocity_1e5_m_per_s": 5.1, "resistivity_times_mean_free_path_1e-16_ohm_m2": 22.0}, "structure": {"cell": {"a": 10.217}, "sites": [["Gd", "8a", 0.25, 0.25, 0.25], ["Be", "8b", 0, 0, 0], ["Be", "96i", 0, 0.1136, 0.1763]], "relaxed_in": "r²SCAN", "starting_structure": "a calculated one from the Materials Project"}, "ground_state": {"method": "r²SCAN", "program": "dft", "energy_above_hull_meV_per_atom": 0, "magnetic_order": "antiferromagnetic"}, "notes_on_the_results": {"notes": ["On their own k-mesh, these sums have 0.17 states per eV and atom at the Fermi level."]}, "run_times": {"this_property": ["r²SCAN single point with band energies, 17 runs (56 atoms, 216 k-points, spin-polarised): from 53 s (bands at 50 k-points) to 4.8 min (bands at 320 k-points) on 16 vCPUs, summing to 46 min.", "BoltzTraP2, band interpolation and Boltzmann transport, 6 runs (56 atoms, 20 bands): from 5 s (24 irreducible k-points) to 37 s (1,810 irreducible k-points) on 4 vCPUs (AMD EPYC), summing to 75 s.", "Together these used 12 vCPU-hours."]}}